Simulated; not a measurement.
{"formula": "Fe4Co2GeSi", "space_group": "P-4m2", "property": "optical response and colour of a metal", "method": {"name": "r²SCAN", "program": "dft", "known_error": "In our tests on 21 metals, its reflectance near 633 nm missed the measured one by 4 percentage points in the median, but by 19 to 28 in copper, TiN and AuAl₂, and in an earlier test by 38 in VN."}, "notes": ["The spectrum is that of independent particles, without local fields or spin–orbit coupling. The free electrons' damping isn't calculated, but taken as 0.1 eV. The transitions between bands are smeared by 0.1 eV, and their lifetimes, which would smooth peaks and dips, are left out.", "A reflectance is a flat surface's at normal incidence, and the colour is that of its mirror reflection in daylight. They and ε are means over polarisations. The film is free-standing and has that mean ε, and the sunlight is AM1.5G. The sphere is far smaller than the wavelength, and a value for a range is a mean over photon energy.", "These are the figures of the magnetic order that is given, and can change much with that order. The plasma energy and colour can be far off if the moments are false.", "The lowest plasmon is taken as the first energy at which ε₁ rises through zero with an ε₂ under 2, or under 5 if that zero is sharp. The strongest peak of energy loss can lie far higher. Over 8 eV ε₁ often grazes zero, so the plasmon can be many eV wide, and another zero could have counted. Its energy hasn't been tested against measurement.", "The remaining notes are on the crystal's structure and ground state.", "r²SCAN puts the magnetic metals Cr, Fe and Co too low in energy beside many of their compounds, so one that has been made can seem unstable, most of all where that element is among its competing phases.", "r²SCAN can give a metal moments that are too large, or that the real one lacks, and can choose the wrong order."], "structure": {"cell": {"a": 3.978, "c": 5.635}, "sites": [["Fe", "1a", 0, 0, 0], ["Fe", "1c", 0.5, 0.5, 0.5], ["Fe", "2g", 0, 0.5, 0.2549], ["Co", "2g", 0, 0.5, 0.7445], ["Ge", "1b", 0.5, 0.5, 0], ["Si", "1d", 0, 0, 0.5]], "relaxed_in": "r²SCAN", "starting_structure": "a calculated one from the Open Quantum Materials Database"}, "values": {"unscreened_plasma_energy_of_free_electrons_eV": 5.52, "polarisation_of_plasmon_and_onset": "none, as they are those of the mean ε", "lowest_plasmon_eV": 21.48, "interband_onset_eV": null, "reflectance_percent": {"450 nm": 52, "550 nm": 58, "633 nm": 64, "650 nm": 63}, "permittivity_at_633_nm": {"ε1": -3.5, "ε2": 34}, "interband_ε2": {"0.5 eV": 10, "0.75 eV": 3.9, "1 eV": 4.0, "1.25 eV": 17, "1.5 eV": 22, "2 eV": 31, "3 eV": 14, "5 eV": 6.5}, "plasmonic_quality_−ε1/ε2_at_633_nm": 0.1, "colour_CIELAB": {"L*": 82, "a*": -1, "b*": 6, "C*": 6}, "sunlight_absorbed_by_an_opaque_piece_percent": 41, "daylight_through_a_10_nm_film_percent": 17, "width_of_hyperbolic_range_eV": 0.0, "absorption_of_a_small_sphere_in_water_um2_per_um3": {"400 to 700 nm": 14, "700 to 1350 nm": 5.6}, "mean_interband_ε2_from_800_to_2500_nm": 10}, "ground_state": {"method": "r²SCAN", "program": "dft", "energy_above_hull_meV_per_atom": 49, "magnetic_order": "ferromagnetic"}, "notes_on_the_results": {"notes": ["The mean ε₁ first rises through zero at 1.04 eV, but with an ε₂ of 7.4 that is too damped to count as a plasmon. The lowest zero that is sharp, or has little loss, is the plasmon at 21.48 eV.", "Up to 8 eV, the mean ε₂ of the transitions between bands has a local peak of 37 at 1.8 eV. It is already over 1 at 0.3 eV, the lowest energy that is looked at, so no onset is given. A clear window, in which it stays under 1 just above the plasmon, is looked for only where the plasmon lies under 5 eV.", "Between 0.5 and 5 eV, a small sphere of it in water absorbs with its most prominent peak at 1.00 eV, where its cross-section for each volume is 15 μm² per μm³ and ε is −3.8 + 6.7i. By 5 eV that cross-section has risen further, to 53. The sphere's plasmon needs ε₁ near −3.5 and a small ε₂.", "From 7.16 eV to 7.27 eV, ε₁ is negative for one polarisation and positive for another. But to count as hyperbolic it has to be larger in size than ε₂ in both, and no such range is 0.05 eV wide. Within that stretch it comes nearest at 7.24 eV, where ε is 0.07 + 7.1i across c and −0.07 + 7.0i along c."]}, "run_times": {"this_property": ["r²SCAN single point with independent-particle optics (8 atoms, 972 k-points, 486-point k-mesh for the optics, 127 bands, k·p interpolation between the k-points, spin-polarised): 2.8 min on 4 vCPUs (AMD EPYC)."]}}